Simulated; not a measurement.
{"formula": "CsAgBiF6", "space_group": "P1", "property": "relaxed structure and formation energy", "method": {"name": "r²SCAN", "program": "dft", "known_error": "On oxides and halides in our tests, it missed measured formation enthalpies by 0.07 eV per atom and volumes by 1% on average. Its competing phases and elements may have used any of our builds. Put on one zero, their energies agreed within 0.13 meV per atom in nine of ten, but about one magnetic run in fifty ended in another state."}, "notes": ["The values with spin–orbit coupling rest on a further run, with no atom moved and the spins started along c. All the others leave it out. In our tests on four compounds of Pb, formation energies lay 0.12 eV per atom below measured enthalpies on average without the coupling, and 0.03 below with it.", "The hull is built from a list of measured and predicted phases of these elements, in the same method. Most of those were relaxed by a learned potential and then loosely by DFT, which in a few left the potential's cell as it was.", "In our tests the cohesive energies of 22 transition metals missed by 0.4 eV per atom on average, and a compound carries its elements' errors in proportion.", "Without spin–orbit coupling, which lowers free atoms of Tl, Pb, Bi and Po, the cohesive energy is too high.", "A label such as F1 counts that element's sites, in the structure's order.", "The formation energy is relative to bcc Cs, fcc Ag, rhombohedral Bi and F₂ molecules.", "Our list of phases has no other structure of this formula, so none was compared.", "Its gap is called direct or indirect in the zone of the magnetic cell, which is twice as large as the crystal's primitive cell and folds its bands.", "r²SCAN can choose the wrong magnetic order, or give one to a crystal that really has none."], "caution": "Some of these results are doubtful; see the notes after them.", "values": {"formation_energy_eV_per_atom": -2.239, "energy_above_hull_meV_per_atom": 81, "cohesive_energy_eV_per_atom": 3.47, "band_gap_eV": 1.26, "gap_is_direct": false, "least_direct_gap_eV": 1.32, "density_g_per_cm3": 5.6, "volume_Å3_per_atom": 18.59, "magnetic_order": "antiferromagnetic", "kind_of_order_is_decided_in_this_method": true, "net_moment_μB_per_formula_unit": 0.0, "formation_energy_with_spin_orbit_eV_per_atom": -2.179, "band_gap_with_spin_orbit_eV": 1.22, "dimensions_of_bonding": 3, "is_polar": true, "nearest_neighbours_Å": {"Ag–F": 2.05, "Bi–F": 2.1, "Cs–F": 2.89}, "neighbours": {"Cs": "10 F at 2.89 to 3.43 Å [1 more F at 3.88 Å]", "Ag": "5 F (4 at 2.05 to 2.12 and 1 at 2.75 Å)", "Bi": "7 F at 2.10 to 2.81 Å", "F1": "1 Bi at 2.13 Å, 1 Ag at 2.75 Å and 2 Cs at 2.89 and 3.06 Å", "F2": "1 Ag at 2.12 Å, 1 Bi at 2.34 Å (Ag–F–Bi 130°) and 2 Cs at 3.17 and 3.34 Å", "F3": "1 Ag at 2.05 Å, 1 Bi at 2.66 Å and 2 Cs at 2.95 and 3.12 Å", "F4 and F5": "1 Ag at 2.09 to 2.12 Å, 1 Bi at 2.25 to 2.40 Å (Ag–F–Bi 108 to 117°) and 1 Cs at 2.89 to 2.95 Å", "F6": "2 Bi at 2.10 and 2.81 Å and 2 Cs at 3.06 and 3.43 Å"}, "shortest_distances_of_other_pairs_Å": {"Ag–Bi": 3.65, "Cs–Ag": 3.83}, "lowest_mixture_of_other_formulas": [{"formula": "CsAgF3", "space_group": "I4/mcm", "share_of_atoms": 0.556, "formation_energy_eV_per_atom": -2.085, "structure_is_from": "the Materials Project"}, {"formula": "BiF3", "space_group": "Pnma", "share_of_atoms": 0.444, "formation_energy_eV_per_atom": -2.612, "structure_is_from": "the Materials Project"}], "energy_above_that_mixture_meV_per_atom": 81}, "structure": {"cell": {"a": 4.538, "b": 6.076, "c": 6.71, "alpha": 115.2, "beta": 92.13, "gamma": 89.22}, "sites": [["Cs", "1a", 0, 0, 0], ["Ag", "1a", 0.6434, 0.3224, 0.6707], ["Bi", "1a", 0.5581, 0.6709, 0.3315], ["F", "1a", 0.4846, 0.3006, 0.2632], ["F", "1a", 0.4777, 0.5996, 0.9618], ["F", "1a", 0.459, 0.0426, 0.7178], ["F", "1a", 0.8105, 0.6002, 0.5931], ["F", "1a", 0.8639, 0.0253, 0.4363], ["F", "1a", 0.9669, 0.5548, 0.1859]], "relaxed_in": "r²SCAN", "before_relaxation": {"source": "a calculated one from the Alexandria database", "space_group": "P1", "cell": {"a": 5.675, "b": 6.055, "c": 6.372, "alpha": 116.44, "beta": 90.63, "gamma": 90.19}, "sites": [["Cs", "1a", 0, 0, 0], ["Ag", "1a", 0.5605, 0.3284, 0.6783], ["Bi", "1a", 0.5188, 0.6757, 0.3342], ["F", "1a", 0.3705, 0.331, 0.308], ["F", "1a", 0.371, 0.6071, 0.9623], ["F", "1a", 0.3802, 0.0303, 0.6963], ["F", "1a", 0.7303, 0.6082, 0.6011], ["F", "1a", 0.7677, 0.0268, 0.4366], ["F", "1a", 0.8046, 0.4978, 0.1071]]}}, "notes_on_the_results": {"notes": ["DFT reaches this structure both by itself and after a learned potential has taken the relaxation's first steps. No distortion of lower symmetry was looked for, except any that an order of spins or orbitals brings, so the crystal may be unstable against one.", "The lowest orders that were compared lie within 1 meV per magnetic atom of each other, so in this method the crystal would order only below about 10 K, if at all, unless other pairs of spins couple more strongly.", "The crystal's relaxation moved far from the starting structure.", "Through its 5 F, Ag shares edges with 2 Bi, and a corner with 1 Bi. Through its 7 F, Bi shares edges with 2 Ag, and corners with 1 Ag and 2 Bi. That count leaves out Cs.", "Without a U, the gap in r²SCAN of a compound with moments on an open d shell can be several times too narrow."]}, "run_times": {"relaxation_and_ground_state": ["The learned potential PET-MAD, first guess at the structure, which DFT may not use (9 atoms): 17 s on 4 vCPUs (AMD EPYC).", "r²SCAN single point, 15 runs: from 6 s (9 atoms, 36 k-points, light settings) to 38 s (9 atoms, 48 k-points, spin-polarised) on 4 vCPUs (Intel Xeon), summing to 5.7 min.", "r²SCAN single point, 10 runs (spin-polarised): from 4 s (9 atoms, 120 k-points, light settings) to 51 s (9 atoms, 240 k-points) on 16 vCPUs, summing to 3.4 min.", "r²SCAN relaxation, 5 runs (spin-polarised): from 6 s (9 atoms, 36 k-points, 2 steps) to 42 s (18 atoms, 36 k-points, 13 steps) on 16 vCPUs, summing to 2.0 min.", "r²SCAN single point with band energies, 3 runs (18 atoms, spin-polarised): from 13 s (24 k-points, bands at 14 k-points) to 55 s (120 k-points, bands at 67 k-points) on 16 vCPUs, summing to 96 s.", "r²SCAN+SOC single point with band energies (18 atoms, 24 k-points, bands at 14 k-points): 44 s on 16 vCPUs (Intel Xeon).", "Together these used 2.5 vCPU-hours."]}}